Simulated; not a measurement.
{"formula": "BaCa2Si3O9", "space_group": "P-1", "property": "point defect", "of": {"defect": "K on Ba's site"}, "method": {"name": "DD-RSH-CAM supercell at one k-point, with the atoms held where r²SCAN left them after a search in PBEsol, and corrected for its size", "program": "VASP 6.6.1, with our DFT code for the band gap and the permittivities, and pydefect 0.10.1 for the correction", "known_error": "Four deep acceptors' levels were 0.4 to 1.2 eV deeper than measured."}, "notes": ["Charges from +1 to −1 were calculated, in a supercell of 90 atoms whose images lie 10.5 Å apart. There, at one mean-value k-point, away from Γ, VASP relaxed nine defect structures with PBEsol, and then, with r²SCAN, the best at each charge that the defect held. A relaxation stops, often at its first step in the second functional, once it is predicted to gain under 4 meV more in the first or 8 meV in the second, and that gain is counted. One that runs out of steps may have up to 50 meV left. The size correction (after Kumagai and Oba) uses a static permittivity of 8.8 to 12.1 by axis.", "VASP then ran DD-RSH-CAM on four of the defect's structures and on the perfect cell, with the atoms held. Those are the states that were stable in r²SCAN or might become so, and the hybrid hasn't tested any other charge. The valence-band top is the perfect cell's highest level, moved by r²SCAN's step from its k-point to the true top, and the gap of 8.7 eV is DD-RSH-CAM's by our DFT code. DD-RSH-CAM's share of exact exchange falls from 100% at short range to 35% at long range, which is the inverse of the crystal's electronic permittivity, and is half way between at 0.3 Å.", "This K has no valence electron left to give once the defect's charge is −1, so at +1 the further holes are on the host's atoms. Only the nearest neighbours are listed, so longer bonds may be left out.", "The remaining notes are on the crystal's structure and ground state.", "The gap in r²SCAN is typically 20 to 30% too narrow, by our tests."], "caution": "Some of these results are doubtful; see the notes after them.", "values": {"host_band_gap_eV": 8.7, "stable_charges": [1, 0, -1], "further_charges_may_be_stable": true, "transition_levels": [{"charges": "+1/0", "above_valence_band_eV": 1.9, "below_conduction_band_eV": 6.8}, {"charges": "0/-1", "above_valence_band_eV": 2.47, "below_conduction_band_eV": 6.23}]}, "structure": {"cell": {"a": 6.693, "b": 6.759, "c": 9.622, "alpha": 88.28, "beta": 69.79, "gamma": 77.73}, "sites": [["Ba", "2i", 0.1691, 0.4515, 0.1514], ["Ca", "2i", 0.2261, 0.9379, 0.8277], ["Ca", "2i", 0.2749, 0.2208, 0.4891], ["Si", "2i", 0.2306, 0.7351, 0.4809], ["Si", "2i", 0.2917, 0.9413, 0.1951], ["Si", "2i", 0.3766, 0.4036, 0.7764], ["O", "2i", 0.0385, 0.6407, 0.5866], ["O", "2i", 0.138, 0.8618, 0.3548], ["O", "2i", 0.1534, 0.0087, 0.0892], ["O", "2i", 0.2275, 0.601, 0.8755], ["O", "2i", 0.2337, 0.2669, 0.7366], ["O", "2i", 0.337, 0.8729, 0.5557], ["O", "2i", 0.4001, 0.1134, 0.2328], ["O", "2i", 0.4252, 0.5454, 0.3722], ["O", "2i", 0.4826, 0.7298, 0.1242]], "relaxed_in": "r²SCAN", "starting_structure": "a measured one from the Crystallography Open Database"}, "ground_state": {"method": "r²SCAN", "program": "our DFT code", "energy_above_hull_meV_per_atom": 0, "magnetic_order": "none"}, "notes_on_the_results": {"notes": ["As the Fermi level rises through the gap, the defect's charge goes from +1 to 0, then −1. (+1/0) lies 1.90 eV above the valence-band top and 6.80 eV below the conduction-band bottom. (0/−1) lies 2.47 eV above the valence-band top and 6.23 eV below the conduction-band bottom.", "Counting from the valence-band top, the study from r²SCAN's energies, in HSE06's gap of 6.5 eV, has (0/−1) at 1.67 eV. That puts (0/−1) 4.84 eV below HSE06's conduction-band bottom. That study's energy at a charge of 0 isn't plain r²SCAN's, whose self-interaction tends to spread a carrier. The trapped hole's energy is taken from its orbital, as calculated in the same structure without that carrier.", "At a charge of −1, it has 8 O at 2.61 to 3.25 Å, where Ba had 8 O at 2.55 to 3.10 Å. At a charge of 0, with one unpaired electron and 69% of the atoms' spin on one O, it has 8 O at 2.68 to 3.25 Å, where Ba had 8 O at 2.55 to 3.10 Å. At a charge of +1, it has 10 O at 2.68 to 3.27 Å and 1 Si at 3.26 Å, where Ba had 10 O at 2.55 to 3.37 Å and 1 Si at 3.39 Å, and two O have formed a bond of 1.54 Å.", "At a charge of +1, DD-RSH-CAM leaves a force of 2.2 eV/Å, net of any in the perfect cell, on an atom, so that state might gain up to some tenths of an eV by relaxing. With self-interaction taken out, the study in r²SCAN traps a hole 1.67 eV from the valence-band top, at a charge of 0. Methods can differ by half an eV or more on such a carrier, even on one structure.", "No starting structure put a second hole into the first one's distortion, so a state with two may lie lower than any here, which would deepen its level or add one.", "In the study in r²SCAN, the last hole at a charge of +1 is bound hardly more deeply, if at all, than one that traps itself in the perfect crystal, which gains 1.13 eV with its self-interaction avoided. So it may belong or pass to the host, and that charge may not be stable. In our tests on nine oxides of Zn, Cd or main-group metals, DD-RSH-CAM's gap was always wider than the measured one, by 0.7 eV on average. So this gap may be too wide, and levels may lie nearer one edge or both than is given."]}, "run_times": {"this_property": ["Our DFT code, r²SCAN DFPT permittivity and Born charges with their ground state (30 atoms, 24 k-points, further k-points of its own for the field's response): 29 s on 16 vCPUs (AMD EPYC).", "Our DFT code, RPA@r²SCAN dielectric matrix at one q-point with its ground state (30 atoms, 2 k-points, 1,663 empty bands, 150 eV screening cutoff): 67 s on 16 vCPUs (AMD EPYC).", "Our DFT code, DD-RSH-CAM single point (30 atoms, 18 k-points): 1.8 min on 16 vCPUs (AMD EPYC).", "Our DFT code, DD-RSH-CAM's screened stand-in single point with band energies (30 atoms, 18 k-points, bands at 3 k-points): 3.8 min on 16 vCPUs (AMD EPYC).", "Our DFT code, r²SCAN single point (30 atoms, 24 k-points): 13 s on 4 vCPUs (AMD EPYC).", "Our DFT code, HSE06 single point with band energies (30 atoms, 18 k-points, bands at 3 k-points): 3.0 min on 16 vCPUs (AMD EPYC).", "Our DFT code, r²SCAN single point with band energies (30 atoms, 60 k-points, bands at 4 k-points): 13 s on 16 vCPUs (AMD EPYC).", "Our DFT code, r²SCAN DFPT Γ-point phonons, permittivity and Born charges with their ground state (30 atoms, 24 k-points, further k-points of its own for the field's response): 80 s on 16 vCPUs (AMD EPYC).", "pydefect, finite-size charge corrections, 19 runs: 2 to 4 s each on 4 vCPUs (AMD EPYC), summing to 47 s.", "Its runs, timed or not, include those on the perfect crystal, and the semilocal search for the defect's structures."]}}